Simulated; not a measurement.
{"formula": "AgGa3As2Se2", "space_group": "P-4m2", "property": "Seebeck coefficient against doping and temperature", "of": {"carriers": "electrons"}, "method": {"name": "Boltzmann equation at a constant relaxation time, on HSE06's bands with spin–orbit coupling, as our own script fitted them to its levels and r²SCAN's", "program": "The DFT code and BoltzTraP2 26.3.1", "known_error": "In our tests on 16 doped crystals with gaps under 1 eV in r²SCAN, it missed 66 measured coefficients by 20 μV/K in the median, and nine in ten by under 70. Our checks add no k-points between the lines that a note describes, so a value can occasionally be off by several times what they show, above all where many bands cross near an edge, as in a supercell."}, "notes": ["Each mass is that of one parabolic band with as many electrons and the same conductivity or Seebeck coefficient.", "The values without an axis are for grains of all orientations side by side.", "While one sign of carrier conducts, the coefficient depends on how the relaxation time changes with energy, and not on its length. The second set of values has scattering in proportion to the density of states, which in doped crystals missed measurements by more, nearly always falling short, and sometimes had the wrong sign.", "Doping only moves the Fermi level in the static crystal's bands, which is crude at 10²¹ per cm³. Phonon drag and polarons are left out, and whether the crystal can be so doped or so heated isn't calculated.", "The remaining notes are on the crystal's structure and ground state.", "r²SCAN puts Cu's and Ag's filled d levels too high, so such a compound's gap is typically 0.6 to 1.1 eV too narrow, and can close."], "caution": "Some of these results are doubtful; see the notes after them.", "structure": {"cell": {"a": 3.992, "c": 11.979}, "sites": [["Ag", "1a", 0, 0, 0], ["Ga", "1d", 0, 0, 0.5], ["Ga", "2f", 0.5, 0.5, 0.2637], ["As", "2g", 0, 0.5, 0.3815], ["Se", "2g", 0, 0.5, 0.855]], "relaxed_in": "r²SCAN", "starting_structure": "a calculated one, made by putting other elements into a structure from the Materials Project or the Crystallography Open Database and relaxing it with the learned potential PET-OMat"}, "values": {"net_doping_per_cm3": [1e+18, 1e+19, 1e+20, 1e+21], "seebeck_coefficient_microvolt_per_K": {"300 K": [-189, -61, null, null], "600 K": [-278, -115, null, null], "900 K": [-338, -165, -94, null]}, "seebeck_coefficient_with_scattering_by_density_of_states_microvolt_per_K": {"300 K": [-141, -28, null, null], "600 K": [-219, -62, null, null], "900 K": [-270, -95, 20, null]}, "seebeck_coefficient_by_axis_microvolt_per_K": {"a": {"300 K": [-189, -60, null, null], "600 K": [-278, -115, null, null], "900 K": [-337, -164, -96, null]}, "c": {"300 K": [-190, -61, null, null], "600 K": [-280, -116, null, null], "900 K": [-340, -166, -88, null]}}, "conductivity_over_relaxation_time_1e18_per_ohm_m_s": {"300 K": [0.3, 2.5, null, null], "600 K": [0.27, 2.3, null, null], "900 K": [0.24, 2.2, 14, null]}, "conductivity_over_relaxation_time_by_axis_1e18_per_ohm_m_s": {"a": {"300 K": [0.33, 2.7, null, null], "600 K": [0.29, 2.5, null, null], "900 K": [0.26, 2.3, 15, null]}, "c": {"300 K": [0.24, 2.0, null, null], "600 K": [0.22, 1.9, null, null], "900 K": [0.2, 1.8, 11, null]}}, "undoped_seebeck_coefficient_microvolt_per_K": {"600 K": -574, "900 K": -390}, "undoped_seebeck_coefficient_with_scattering_by_density_of_states_microvolt_per_K": {"600 K": -736, "900 K": -479}, "undoped_seebeck_coefficient_by_axis_microvolt_per_K": {"a": {"600 K": -556, "900 K": -368}, "c": {"600 K": -625, "900 K": -451}}, "undoped_conductivity_over_relaxation_time_1e18_per_ohm_m_s": {"600 K": 0.00063, "900 K": 0.022}, "undoped_conductivity_over_relaxation_time_by_axis_1e18_per_ohm_m_s": {"a": {"600 K": 0.0007, "900 K": 0.025}, "c": {"600 K": 0.0005, "900 K": 0.017}}, "undoped_carriers_of_each_sign_per_cm3": {"600 K": 2000000000000000.0, "900 K": 8.1e+16}, "fermi_level_above_the_conduction_band_bottom_eV": {"300 K": [0.02, 0.17, null, null], "600 K": [-0.03, 0.15, null, null], "900 K": [-0.1, 0.12, 0.49, null]}, "conductivity_mass_in_electron_masses": {"300 K": [0.095, 0.11, null, null], "600 K": [0.11, 0.12, null, null], "900 K": [0.12, 0.13, 0.21, null]}, "seebeck_mass_in_electron_masses": {"300 K": [0.087, 0.096, null, null], "600 K": [0.092, 0.099, null, null], "900 K": [0.1, 0.11, 0.24, null]}, "highest_power_factor_over_relaxation_time_1e10_W_per_m_K2_s": {"300 K": 1.1, "600 K": 4.2, "900 K": 12}, "doping_at_that_power_factor_per_cm3": {"300 K": 2e+18, "600 K": 8e+19, "900 K": 1e+20}, "seebeck_coefficient_at_that_power_factor_microvolt_per_K": {"300 K": -133, "600 K": -58, "900 K": -94}, "with_a_coefficient_of_at_least_100_microvolt_per_K": {"highest_power_factor_over_relaxation_time_1e10_W_per_m_K2_s": {"600 K": 3.1, "900 K": 7.2}, "doping_at_that_power_factor_per_cm3": {"600 K": 7e+18, "900 K": 4e+19}, "seebeck_coefficient_at_that_power_factor_microvolt_per_K": {"600 K": -135, "900 K": -101}}, "gap_of_these_bands_eV": 0.87}, "ground_state": {"method": "r²SCAN", "program": "dft", "energy_above_hull_meV_per_atom": 16, "magnetic_order": "none"}, "notes_on_the_results": {"notes": ["The bands are r²SCAN's, corrected by a fit to HSE06's own levels at 38 k-points. Near the edges the fit misses a point that is left out of it by about 2 meV, on average.", "The bands have a gap of 0.87 eV, against a gap of 0.38 eV in r²SCAN with spin–orbit coupling. HSE06 was made self-consistent on a thin k-mesh, which can widen a narrow gap by about 0.05 eV.", "Within 0.3 eV of their bottom, the conduction bands have minima at Γ (one valley).", "The sums count the calculated bands' states within 1.2 eV of the band edges, with BoltzTraP2's limit on the Fermi function's argument (fd._FD_XMAX) set to 60. For the second set, our script finds the mean squared velocity at each energy in bins of 0.005 meV, on up to eight randomly shifted k-meshes.", "BoltzTraP2 interpolated the bands from 503 k-points that symmetry leaves distinct, and misses further points near the edges by about 1 meV. The crystal's lattice planes lie up to 12.0 Å apart, so each k-point near a band edge was put on a line of 16 across the zone, at right angles to those planes. As a check, the sums were repeated with lines of half as many, and with a Fourier series that is smoother from one line to the next, each time with other random shifts. That changes the given tables of Seebeck coefficients and conductivities by 1% or less, with a coefficient's size taken as at least 86 μV/K and at most 500.", "The undoped values hang on the gap, and the coefficient above all on the assumption that electrons and holes have the same relaxation time. At 600 and 900 K they hold only for a perfect crystal, since a real one's defects can outnumber so few carriers. At 300 K so few carriers cross the gap that they aren't given.", "A null Seebeck coefficient at one doping is where the Fermi level would lie over 0.5 eV beyond the gap, which wasn't calculated.", "The highest power factor is sought among the dopings of 10¹⁷ to 10²¹ per cm³ that give the coefficient the carriers' own sign, and leave the Fermi level within 0.5 eV of the gap. At 600 and 900 K it is still rising at one of those limits. At 600 and 900 K its coefficient is under 100 μV/K in size, so the carriers' own conduction of heat would leave a poor thermoelectric."]}, "run_times": {"this_property": ["r²SCAN+SOC single point with band energies, 7 runs (8 atoms, 100 k-points): from 17 s (bands at 24 k-points) to 44 s (bands at 121 k-points) on 16 vCPUs, summing to 4.2 min.", "r²SCAN+SOC single point with band energies, 4 runs (8 atoms, 100 k-points): from 22 s (bands at 6 k-points) to 41 s (bands at 8 k-points) on 4 vCPUs (AMD EPYC), summing to 2.2 min.", "Gaussian-process model of a hybrid's correction to the bands, 3 runs: 1 to 2 s each on 4 vCPUs (Intel Xeon), summing to 5 s.", "HSE06+SOC single point with band energies, 2 runs (8 atoms, 18 k-points, light settings): 2.9 min (bands at 14 k-points) and 3.2 min (bands at 18 k-points) on 16 vCPUs (AMD EPYC).", "BoltzTraP2, band interpolation and Boltzmann transport, 3 runs (8 atoms, 12 bands): from 23 s to 28 s (both of those: 503 irreducible k-points) on 4 vCPUs (AMD EPYC), summing to 78 s.", "BoltzTraP2, band interpolation and search for valleys (8 atoms, 12 bands, 147 irreducible k-points): 10 s on 4 vCPUs (AMD EPYC).", "Together these used 3.0 vCPU-hours."]}}